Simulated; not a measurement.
{"series": "Gases splitting across Si–C in hydrogenated amorphous silicon carbonitride (SiCN:H) with 39% H", "what_changes": "the gas", "about": "These values are gathered from the members' own records, and the series may have further members that aren't given here. A pair of members is compared in the methods that have both. The methods disagree on it if two put it in opposite orders, each by more than any stated margin, and it's otherwise too close to tell if one is within that margin. Signs are counted likewise. A percentage is null where the mean size is within the margin. Agreement between methods doesn't show that they're right.", "quantities": [{"quantity": "the lowest top over the free gas, in eV", "methods_and_checks": ["Plane-wave PAW DFT in VASP 6.6.1, at Γ, in periodic amorphous cells with no surface, which a learned potential quenched or annealed and DFT relaxed. The learned potential PET-MAD searched the bonds, and r²SCAN+rVV10 repeated a few. The other methods are single points at its structures. A molecule H–Y splits across a bond M–X, to give M–Y and X–H. It reacts, with no second one to help it, and energies have no zero-point term. A top is a path's highest saddle, and its barrier counts from the lowest minimum found before it, inside the film. A lowest value is among the few bonds that DFT repeated, and a typical one is a mean over about three near the potential's median. Energies over the free gas include the strain of making room in a cell of fixed volume, which a surface would spare, and which can outweigh the bonds' own energies in a dense film or for a large molecule. At a metal, Y usually ends among several cations, of which M is only one and needn't be the nearest, so a film's different bonds can give much the same products. In a silicate X may have no second Si, so that the reaction there cuts no bridge between two Si. These reactions missed our thin check against measurements: the lowest energies of reaction were about 1.1 eV (530%) too low, the measured ones lay between our lowest and typical ones, and one of three orders was wrong. In small molecules all four functionals put such tops about 0.2 eV (15%) under CCSD(T)'s, so their agreement doesn't bound the error. A typical value is also unsure by about 0.2 eV (11 to 27%), from the choice of bonds. In films with a metal, a harder search moved values by up to 0.4 eV (about half their size), and a large molecule's typical ones by far more."], "members": [{"member": "H₂", "r²SCAN+rVV10": 1.75, "r²SCAN": 1.84, "rev-vdW-DF2": 1.82, "PBE0-D3(BJ)": 1.72}, {"member": "NH₃", "r²SCAN+rVV10": 0.5, "r²SCAN": 0.75, "rev-vdW-DF2": 0.69, "PBE0-D3(BJ)": 0.47}, {"member": "H₂O", "r²SCAN+rVV10": 0.51, "r²SCAN": 0.69, "rev-vdW-DF2": 0.63, "PBE0-D3(BJ)": 0.59}, {"member": "CH₃OH", "r²SCAN+rVV10": 0.34, "r²SCAN": 0.68, "rev-vdW-DF2": 0.42, "PBE0-D3(BJ)": 0.4}, {"member": "HF", "r²SCAN+rVV10": 0.18, "r²SCAN": 0.31, "rev-vdW-DF2": 0.23, "PBE0-D3(BJ)": 0.33}, {"member": "H₂S", "note": "The path's stretches weren't all joined by saddles' own descents, so it may have a further hump.", "r²SCAN+rVV10": 0.63, "r²SCAN": 0.94, "rev-vdW-DF2": 0.61, "PBE0-D3(BJ)": 0.6}, {"member": "HCl", "note": "Of the 5 bonds studied, the molecule splits at another bond first at 1.", "r²SCAN+rVV10": -0.07, "r²SCAN": 0.17, "rev-vdW-DF2": -0.06, "PBE0-D3(BJ)": -0.05}, {"member": "HBr", "note": "Of the 6 bonds studied, the molecule splits at another bond first at 2.", "r²SCAN+rVV10": -0.2, "r²SCAN": 0.09, "rev-vdW-DF2": -0.19, "PBE0-D3(BJ)": -0.22}], "agreement": {"margin": 0.1, "all methods": {"on_each_member's_sign": {"agree": 6, "disagree": 0, "too_close_to_tell": 2}, "on_each_pair's_order": {"agree": 21, "disagree": 0, "too_close_to_tell": 7}}, "r²SCAN against r²SCAN+rVV10": {"on_each_member's_sign": {"agree": 6, "disagree": 0, "too_close_to_tell": 2}, "on_each_pair's_order": {"agree": 24, "disagree": 0, "too_close_to_tell": 4}, "mean_difference": 0.229, "mean_absolute_difference_as_percent_of_the_mean_size": 43.8, "mean_absolute_difference_in_changes_between_members_as_percent_of_their_mean_size": 16.3}, "rev-vdW-DF2 against r²SCAN+rVV10": {"on_each_member's_sign": {"agree": 7, "disagree": 0, "too_close_to_tell": 1}, "on_each_pair's_order": {"agree": 25, "disagree": 0, "too_close_to_tell": 3}, "mean_difference": 0.0638, "mean_absolute_difference_as_percent_of_the_mean_size": 13.2, "mean_absolute_difference_in_changes_between_members_as_percent_of_their_mean_size": 12.3}, "PBE0-D3(BJ) against r²SCAN+rVV10": {"on_each_member's_sign": {"agree": 7, "disagree": 0, "too_close_to_tell": 1}, "on_each_pair's_order": {"agree": 24, "disagree": 0, "too_close_to_tell": 4}, "mean_difference": 0.025, "mean_absolute_difference_as_percent_of_the_mean_size": 10.0, "mean_absolute_difference_in_changes_between_members_as_percent_of_their_mean_size": 11.6}}}, {"quantity": "the barrier at the bond with the lowest top, in eV", "methods_and_checks": ["Plane-wave PAW DFT in VASP 6.6.1, at Γ, in periodic amorphous cells with no surface, which a learned potential quenched or annealed and DFT relaxed. The learned potential PET-MAD searched the bonds, and r²SCAN+rVV10 repeated a few. The other methods are single points at its structures. A molecule H–Y splits across a bond M–X, to give M–Y and X–H. It reacts, with no second one to help it, and energies have no zero-point term. A top is a path's highest saddle, and its barrier counts from the lowest minimum found before it, inside the film. A lowest value is among the few bonds that DFT repeated, and a typical one is a mean over about three near the potential's median. Energies over the free gas include the strain of making room in a cell of fixed volume, which a surface would spare, and which can outweigh the bonds' own energies in a dense film or for a large molecule. At a metal, Y usually ends among several cations, of which M is only one and needn't be the nearest, so a film's different bonds can give much the same products. In a silicate X may have no second Si, so that the reaction there cuts no bridge between two Si. These reactions missed our thin check against measurements: the lowest energies of reaction were about 1.1 eV (530%) too low, the measured ones lay between our lowest and typical ones, and one of three orders was wrong. In small molecules all four functionals put such tops about 0.2 eV (15%) under CCSD(T)'s, so their agreement doesn't bound the error. A typical value is also unsure by about 0.2 eV (11 to 27%), from the choice of bonds. In films with a metal, a harder search moved values by up to 0.4 eV (about half their size), and a large molecule's typical ones by far more."], "members": [{"member": "H₂", "r²SCAN+rVV10": 1.86, "r²SCAN": 1.87, "rev-vdW-DF2": 1.95, "PBE0-D3(BJ)": 1.86}, {"member": "NH₃", "r²SCAN+rVV10": 0.88, "r²SCAN": 0.89, "rev-vdW-DF2": 1.0, "PBE0-D3(BJ)": 0.83}, {"member": "H₂O", "r²SCAN+rVV10": 0.93, "r²SCAN": 0.96, "rev-vdW-DF2": 1.02, "PBE0-D3(BJ)": 0.98}, {"member": "CH₃OH", "r²SCAN+rVV10": 0.93, "r²SCAN": 0.96, "rev-vdW-DF2": 1.0, "PBE0-D3(BJ)": 0.97}, {"member": "HF", "r²SCAN": 0.57, "rev-vdW-DF2": 0.55, "PBE0-D3(BJ)": 0.64}, {"member": "H₂S", "note": "The path's stretches weren't all joined by saddles' own descents, so it may have a further hump.", "r²SCAN+rVV10": 1.1, "r²SCAN": 1.12, "rev-vdW-DF2": 1.09, "PBE0-D3(BJ)": 1.12}, {"member": "HCl", "note": "Of the 5 bonds studied, the molecule splits at another bond first at 1.", "r²SCAN+rVV10": 0.38, "r²SCAN": 0.4, "rev-vdW-DF2": 0.4, "PBE0-D3(BJ)": 0.41}, {"member": "HBr", "note": "Of the 6 bonds studied, the molecule splits at another bond first at 2.", "r²SCAN+rVV10": 0.32, "r²SCAN": 0.34, "rev-vdW-DF2": 0.34, "PBE0-D3(BJ)": 0.33}]}, {"quantity": "the lowest energy of reaction, in eV", "methods_and_checks": ["Plane-wave PAW DFT in VASP 6.6.1, at Γ, in periodic amorphous cells with no surface, which a learned potential quenched or annealed and DFT relaxed. The learned potential PET-MAD searched the bonds, and r²SCAN+rVV10 repeated a few. The other methods are single points at its structures. A molecule H–Y splits across a bond M–X, to give M–Y and X–H. It reacts, with no second one to help it, and energies have no zero-point term. A top is a path's highest saddle, and its barrier counts from the lowest minimum found before it, inside the film. A lowest value is among the few bonds that DFT repeated, and a typical one is a mean over about three near the potential's median. Energies over the free gas include the strain of making room in a cell of fixed volume, which a surface would spare, and which can outweigh the bonds' own energies in a dense film or for a large molecule. At a metal, Y usually ends among several cations, of which M is only one and needn't be the nearest, so a film's different bonds can give much the same products. In a silicate X may have no second Si, so that the reaction there cuts no bridge between two Si. These reactions missed our thin check against measurements: the lowest energies of reaction were about 1.1 eV (530%) too low, the measured ones lay between our lowest and typical ones, and one of three orders was wrong. In small molecules all four functionals put such tops about 0.2 eV (15%) under CCSD(T)'s, so their agreement doesn't bound the error. A typical value is also unsure by about 0.2 eV (11 to 27%), from the choice of bonds. In films with a metal, a harder search moved values by up to 0.4 eV (about half their size), and a large molecule's typical ones by far more."], "members": [{"member": "H₂", "r²SCAN+rVV10": -1.13, "r²SCAN": -1.06, "rev-vdW-DF2": -1.02, "PBE0-D3(BJ)": -1.18}, {"member": "NH₃", "r²SCAN+rVV10": -1.58, "r²SCAN": -1.38, "rev-vdW-DF2": -1.44, "PBE0-D3(BJ)": -1.52}, {"member": "H₂O", "r²SCAN+rVV10": -2.16, "r²SCAN": -2.01, "rev-vdW-DF2": -1.97, "PBE0-D3(BJ)": -2.03}, {"member": "CH₃OH", "r²SCAN+rVV10": -2.24, "r²SCAN": -1.93, "rev-vdW-DF2": -2.06, "PBE0-D3(BJ)": -2.13}, {"member": "HF", "r²SCAN+rVV10": -2.65, "r²SCAN": -2.54, "rev-vdW-DF2": -2.42, "PBE0-D3(BJ)": -2.48}, {"member": "H₂S", "r²SCAN+rVV10": -1.71, "r²SCAN": -1.42, "rev-vdW-DF2": -1.59, "PBE0-D3(BJ)": -1.75}, {"member": "HCl", "r²SCAN+rVV10": -2.14, "r²SCAN": -1.91, "rev-vdW-DF2": -1.99, "PBE0-D3(BJ)": -2.12}, {"member": "HBr", "r²SCAN+rVV10": -2.04, "r²SCAN": -1.78, "rev-vdW-DF2": -1.9, "PBE0-D3(BJ)": -2.08}], "agreement": {"margin": 0.1, "all methods": {"on_each_member's_sign": {"agree": 8, "disagree": 0}, "on_each_pair's_order": {"agree": 21, "disagree": 0, "too_close_to_tell": 7}}, "r²SCAN against r²SCAN+rVV10": {"on_each_member's_sign": {"agree": 8, "disagree": 0}, "on_each_pair's_order": {"agree": 23, "disagree": 0, "too_close_to_tell": 5}, "mean_difference": 0.203, "mean_absolute_difference_as_percent_of_the_mean_size": 10.4, "mean_absolute_difference_in_changes_between_members_as_percent_of_their_mean_size": 19.1}, "rev-vdW-DF2 against r²SCAN+rVV10": {"on_each_member's_sign": {"agree": 8, "disagree": 0}, "on_each_pair's_order": {"agree": 23, "disagree": 0, "too_close_to_tell": 5}, "mean_difference": 0.158, "mean_absolute_difference_as_percent_of_the_mean_size": 8.1, "mean_absolute_difference_in_changes_between_members_as_percent_of_their_mean_size": 8.6}, "PBE0-D3(BJ) against r²SCAN+rVV10": {"on_each_member's_sign": {"agree": 8, "disagree": 0}, "on_each_pair's_order": {"agree": 22, "disagree": 0, "too_close_to_tell": 6}, "mean_difference": 0.045, "mean_absolute_difference_as_percent_of_the_mean_size": 4.0, "mean_absolute_difference_in_changes_between_members_as_percent_of_their_mean_size": 18.7}}}, {"quantity": "a typical top over the free gas, in eV", "methods_and_checks": ["Plane-wave PAW DFT in VASP 6.6.1, at Γ, in periodic amorphous cells with no surface, which a learned potential quenched or annealed and DFT relaxed. The learned potential PET-MAD searched the bonds, and r²SCAN+rVV10 repeated a few. The other methods are single points at its structures. A molecule H–Y splits across a bond M–X, to give M–Y and X–H. It reacts, with no second one to help it, and energies have no zero-point term. A top is a path's highest saddle, and its barrier counts from the lowest minimum found before it, inside the film. A lowest value is among the few bonds that DFT repeated, and a typical one is a mean over about three near the potential's median. Energies over the free gas include the strain of making room in a cell of fixed volume, which a surface would spare, and which can outweigh the bonds' own energies in a dense film or for a large molecule. At a metal, Y usually ends among several cations, of which M is only one and needn't be the nearest, so a film's different bonds can give much the same products. In a silicate X may have no second Si, so that the reaction there cuts no bridge between two Si. These reactions missed our thin check against measurements: the lowest energies of reaction were about 1.1 eV (530%) too low, the measured ones lay between our lowest and typical ones, and one of three orders was wrong. In small molecules all four functionals put such tops about 0.2 eV (15%) under CCSD(T)'s, so their agreement doesn't bound the error. A typical value is also unsure by about 0.2 eV (11 to 27%), from the choice of bonds. In films with a metal, a harder search moved values by up to 0.4 eV (about half their size), and a large molecule's typical ones by far more."], "members": [{"member": "H₂", "note": "It's over 3 bonds.", "r²SCAN+rVV10": 3.25, "r²SCAN": 3.34, "rev-vdW-DF2": 3.23, "PBE0-D3(BJ)": 3.22}, {"member": "NH₃", "note": "It's over 3 bonds.", "r²SCAN+rVV10": 2.92, "r²SCAN": 3.18, "rev-vdW-DF2": 2.91, "PBE0-D3(BJ)": 2.91}, {"member": "H₂O", "note": "It's over 3 bonds.", "r²SCAN+rVV10": 2.27, "r²SCAN": 2.49, "rev-vdW-DF2": 2.28, "PBE0-D3(BJ)": 2.39}, {"member": "CH₃OH", "note": "It's over 3 bonds. The potential found a path of this reaction's own at only 15 of 24 random bonds.", "r²SCAN+rVV10": 2.51, "r²SCAN": 2.91, "rev-vdW-DF2": 2.5, "PBE0-D3(BJ)": 2.58}, {"member": "HF", "note": "It's over 3 bonds.", "r²SCAN+rVV10": 1.68, "r²SCAN": 1.83, "rev-vdW-DF2": 1.66, "PBE0-D3(BJ)": 1.85}, {"member": "H₂S", "note": "It's over 3 bonds. The potential found a path of this reaction's own at only 15 of 24 random bonds.", "r²SCAN+rVV10": 2.61, "r²SCAN": 2.97, "rev-vdW-DF2": 2.52, "PBE0-D3(BJ)": 2.49}, {"member": "HCl", "note": "It's over 2 bonds. The potential found a path of this reaction's own at only 8 of 24 random bonds. Of the 3 typical bonds studied, the molecule splits at another bond first at 1.", "r²SCAN+rVV10": 1.92, "r²SCAN": 2.22, "rev-vdW-DF2": 1.88, "PBE0-D3(BJ)": 1.91}, {"member": "HBr", "note": "Of the 3 typical bonds studied, the molecule splits at another bond first at 2."}], "agreement": {"margin": 0.1, "all methods": {"on_each_member's_sign": {"agree": 7, "disagree": 0}, "on_each_pair's_order": {"agree": 18, "disagree": 0, "too_close_to_tell": 3}}, "r²SCAN against r²SCAN+rVV10": {"on_each_member's_sign": {"agree": 7, "disagree": 0}, "on_each_pair's_order": {"agree": 20, "disagree": 0, "too_close_to_tell": 1}, "mean_difference": 0.254, "mean_absolute_difference_as_percent_of_the_mean_size": 10.4, "mean_absolute_difference_in_changes_between_members_as_percent_of_their_mean_size": 20.3}, "rev-vdW-DF2 against r²SCAN+rVV10": {"on_each_member's_sign": {"agree": 7, "disagree": 0}, "on_each_pair's_order": {"agree": 20, "disagree": 0, "too_close_to_tell": 1}, "mean_difference": -0.0257, "mean_absolute_difference_as_percent_of_the_mean_size": 1.2, "mean_absolute_difference_in_changes_between_members_as_percent_of_their_mean_size": 5.2}, "PBE0-D3(BJ) against r²SCAN+rVV10": {"on_each_member's_sign": {"agree": 7, "disagree": 0}, "on_each_pair's_order": {"agree": 18, "disagree": 0, "too_close_to_tell": 3}, "mean_difference": 0.0271, "mean_absolute_difference_as_percent_of_the_mean_size": 3.1, "mean_absolute_difference_in_changes_between_members_as_percent_of_their_mean_size": 17.7}}}, {"quantity": "a typical barrier, in eV", "methods_and_checks": ["Plane-wave PAW DFT in VASP 6.6.1, at Γ, in periodic amorphous cells with no surface, which a learned potential quenched or annealed and DFT relaxed. The learned potential PET-MAD searched the bonds, and r²SCAN+rVV10 repeated a few. The other methods are single points at its structures. A molecule H–Y splits across a bond M–X, to give M–Y and X–H. It reacts, with no second one to help it, and energies have no zero-point term. A top is a path's highest saddle, and its barrier counts from the lowest minimum found before it, inside the film. A lowest value is among the few bonds that DFT repeated, and a typical one is a mean over about three near the potential's median. Energies over the free gas include the strain of making room in a cell of fixed volume, which a surface would spare, and which can outweigh the bonds' own energies in a dense film or for a large molecule. At a metal, Y usually ends among several cations, of which M is only one and needn't be the nearest, so a film's different bonds can give much the same products. In a silicate X may have no second Si, so that the reaction there cuts no bridge between two Si. These reactions missed our thin check against measurements: the lowest energies of reaction were about 1.1 eV (530%) too low, the measured ones lay between our lowest and typical ones, and one of three orders was wrong. In small molecules all four functionals put such tops about 0.2 eV (15%) under CCSD(T)'s, so their agreement doesn't bound the error. A typical value is also unsure by about 0.2 eV (11 to 27%), from the choice of bonds. In films with a metal, a harder search moved values by up to 0.4 eV (about half their size), and a large molecule's typical ones by far more."], "members": [{"member": "H₂", "note": "It's over 3 bonds.", "r²SCAN+rVV10": 3.29, "r²SCAN": 3.29, "rev-vdW-DF2": 3.27, "PBE0-D3(BJ)": 3.3}, {"member": "NH₃", "note": "It's over 3 bonds.", "r²SCAN+rVV10": 3.13, "r²SCAN": 3.16, "rev-vdW-DF2": 3.09, "PBE0-D3(BJ)": 3.13}, {"member": "H₂O", "note": "It's over 3 bonds.", "r²SCAN+rVV10": 2.65, "r²SCAN": 2.67, "rev-vdW-DF2": 2.59, "PBE0-D3(BJ)": 2.72}, {"member": "CH₃OH", "note": "It's over 3 bonds. The potential found a path of this reaction's own at only 15 of 24 random bonds.", "r²SCAN+rVV10": 3.09, "r²SCAN": 3.17, "rev-vdW-DF2": 3.05, "PBE0-D3(BJ)": 3.14}, {"member": "HF", "note": "It's over 3 bonds.", "r²SCAN+rVV10": 2.18, "r²SCAN": 2.19, "rev-vdW-DF2": 2.12, "PBE0-D3(BJ)": 2.26}, {"member": "H₂S", "note": "It's over 3 bonds. The potential found a path of this reaction's own at only 15 of 24 random bonds.", "r²SCAN+rVV10": 2.15, "r²SCAN": 2.16, "rev-vdW-DF2": 2.05, "PBE0-D3(BJ)": 2.16}, {"member": "HCl", "note": "It's over 2 bonds. The potential found a path of this reaction's own at only 8 of 24 random bonds. Of the 3 typical bonds studied, the molecule splits at another bond first at 1.", "r²SCAN+rVV10": 2.26, "r²SCAN": 2.31, "rev-vdW-DF2": 2.18, "PBE0-D3(BJ)": 2.26}, {"member": "HBr", "note": "Of the 3 typical bonds studied, the molecule splits at another bond first at 2."}], "agreement": {"margin": 0.1, "all methods": {"on_each_member's_sign": {"agree": 7, "disagree": 0}, "on_each_pair's_order": {"agree": 17, "disagree": 0, "too_close_to_tell": 4}}, "r²SCAN against r²SCAN+rVV10": {"on_each_member's_sign": {"agree": 7, "disagree": 0}, "on_each_pair's_order": {"agree": 18, "disagree": 0, "too_close_to_tell": 3}, "mean_difference": 0.0286, "mean_absolute_difference_as_percent_of_the_mean_size": 1.1, "mean_absolute_difference_in_changes_between_members_as_percent_of_their_mean_size": 5.5}, "rev-vdW-DF2 against r²SCAN+rVV10": {"on_each_member's_sign": {"agree": 7, "disagree": 0}, "on_each_pair's_order": {"agree": 18, "disagree": 0, "too_close_to_tell": 3}, "mean_difference": -0.0571, "mean_absolute_difference_as_percent_of_the_mean_size": 2.1, "mean_absolute_difference_in_changes_between_members_as_percent_of_their_mean_size": 5.5}, "PBE0-D3(BJ) against r²SCAN+rVV10": {"on_each_member's_sign": {"agree": 7, "disagree": 0}, "on_each_pair's_order": {"agree": 17, "disagree": 0, "too_close_to_tell": 4}, "mean_difference": 0.0314, "mean_absolute_difference_as_percent_of_the_mean_size": 1.2, "mean_absolute_difference_in_changes_between_members_as_percent_of_their_mean_size": 6.8}}}, {"quantity": "a typical energy of reaction, in eV", "methods_and_checks": ["Plane-wave PAW DFT in VASP 6.6.1, at Γ, in periodic amorphous cells with no surface, which a learned potential quenched or annealed and DFT relaxed. The learned potential PET-MAD searched the bonds, and r²SCAN+rVV10 repeated a few. The other methods are single points at its structures. A molecule H–Y splits across a bond M–X, to give M–Y and X–H. It reacts, with no second one to help it, and energies have no zero-point term. A top is a path's highest saddle, and its barrier counts from the lowest minimum found before it, inside the film. A lowest value is among the few bonds that DFT repeated, and a typical one is a mean over about three near the potential's median. Energies over the free gas include the strain of making room in a cell of fixed volume, which a surface would spare, and which can outweigh the bonds' own energies in a dense film or for a large molecule. At a metal, Y usually ends among several cations, of which M is only one and needn't be the nearest, so a film's different bonds can give much the same products. In a silicate X may have no second Si, so that the reaction there cuts no bridge between two Si. These reactions missed our thin check against measurements: the lowest energies of reaction were about 1.1 eV (530%) too low, the measured ones lay between our lowest and typical ones, and one of three orders was wrong. In small molecules all four functionals put such tops about 0.2 eV (15%) under CCSD(T)'s, so their agreement doesn't bound the error. A typical value is also unsure by about 0.2 eV (11 to 27%), from the choice of bonds. In films with a metal, a harder search moved values by up to 0.4 eV (about half their size), and a large molecule's typical ones by far more."], "members": [{"member": "H₂", "note": "It's over 3 bonds.", "r²SCAN+rVV10": 1.52, "r²SCAN": 1.59, "rev-vdW-DF2": 1.54, "PBE0-D3(BJ)": 1.44}, {"member": "NH₃", "note": "It's over 3 bonds.", "r²SCAN+rVV10": 1.49, "r²SCAN": 1.73, "rev-vdW-DF2": 1.53, "PBE0-D3(BJ)": 1.46}, {"member": "H₂O", "note": "It's over 3 bonds.", "r²SCAN+rVV10": 0.53, "r²SCAN": 0.73, "rev-vdW-DF2": 0.63, "PBE0-D3(BJ)": 0.6}, {"member": "CH₃OH", "note": "It's over 3 bonds. The potential found a path of this reaction's own at only 15 of 24 random bonds.", "r²SCAN+rVV10": 0.67, "r²SCAN": 1.07, "rev-vdW-DF2": 0.8, "PBE0-D3(BJ)": 0.69}, {"member": "HF", "note": "It's over 3 bonds.", "r²SCAN+rVV10": -0.33, "r²SCAN": -0.19, "rev-vdW-DF2": -0.16, "PBE0-D3(BJ)": -0.2}, {"member": "H₂S", "note": "It's over 3 bonds. The potential found a path of this reaction's own at only 15 of 24 random bonds.", "r²SCAN+rVV10": 1.34, "r²SCAN": 1.68, "rev-vdW-DF2": 1.33, "PBE0-D3(BJ)": 1.15}, {"member": "HCl", "note": "It's over 3 bonds. The potential found a path of this reaction's own at only 8 of 24 random bonds.", "r²SCAN+rVV10": 0.37, "r²SCAN": 0.64, "rev-vdW-DF2": 0.39, "PBE0-D3(BJ)": 0.31}, {"member": "HBr", "note": "It's over 3 bonds. The potential found a path of this reaction's own at only 6 of 24 random bonds.", "r²SCAN+rVV10": 0.47, "r²SCAN": 0.8, "rev-vdW-DF2": 0.47, "PBE0-D3(BJ)": 0.33}], "agreement": {"margin": 0.1, "all methods": {"on_each_member's_sign": {"agree": 8, "disagree": 0}, "on_each_pair's_order": {"agree": 21, "disagree": 0, "too_close_to_tell": 7}}, "r²SCAN against r²SCAN+rVV10": {"on_each_member's_sign": {"agree": 8, "disagree": 0}, "on_each_pair's_order": {"agree": 22, "disagree": 0, "too_close_to_tell": 6}, "mean_difference": 0.249, "mean_absolute_difference_as_percent_of_the_mean_size": 29.6, "mean_absolute_difference_in_changes_between_members_as_percent_of_their_mean_size": 17.5}, "rev-vdW-DF2 against r²SCAN+rVV10": {"on_each_member's_sign": {"agree": 8, "disagree": 0}, "on_each_pair's_order": {"agree": 25, "disagree": 0, "too_close_to_tell": 3}, "mean_difference": 0.0588, "mean_absolute_difference_as_percent_of_the_mean_size": 7.3, "mean_absolute_difference_in_changes_between_members_as_percent_of_their_mean_size": 10.2}, "PBE0-D3(BJ) against r²SCAN+rVV10": {"on_each_member's_sign": {"agree": 8, "disagree": 0}, "on_each_pair's_order": {"agree": 24, "disagree": 0, "too_close_to_tell": 4}, "mean_difference": -0.035, "mean_absolute_difference_as_percent_of_the_mean_size": 10.7, "mean_absolute_difference_in_changes_between_members_as_percent_of_their_mean_size": 17.0}}}]}